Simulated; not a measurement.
{"formula": "BeSe", "space_group": "F-43m", "property": "point defect", "of": {"defect": "Se vacancy"}, "method": {"name": "DD-RSH-CAM supercell at one k-point, with the atoms held where r²SCAN left them after a search in PBEsol, and corrected for its size", "program": "VASP 6.6.1, with our DFT code for the band gap and the permittivities, and pydefect 0.10.1 for the correction", "known_error": "Seven anion vacancies' levels were 0.2 eV from measured ones on average."}, "notes": ["The remaining notes are on the crystal's structure and ground state.", "The gap in r²SCAN is typically 20 to 30% too narrow, by our tests."], "caution": "Some of these results are doubtful; see the notes after them.", "values": {"host_band_gap_eV": 3.96, "stable_charges": [2, 1, 0], "transition_levels": [{"charges": "+2/+1", "above_valence_band_eV": 2.17, "below_conduction_band_eV": 1.79}, {"charges": "+1/0", "above_valence_band_eV": 2.35, "below_conduction_band_eV": 1.61}]}, "structure": {"cell": {"a": 5.162}, "sites": [["Be", "4a", 0, 0, 0], ["Se", "4c", 0.25, 0.25, 0.25]], "relaxed_in": "r²SCAN", "starting_structure": "a calculated one from the Materials Project"}, "ground_state": {"method": "r²SCAN", "program": "our DFT code", "energy_above_hull_meV_per_atom": 0, "magnetic_order": "none"}, "notes_on_the_results": {"notes": ["Charges from +2 to −4 were calculated, in a supercell of 54 atoms whose images lie 11.0 Å apart. There, at one mean-value k-point, away from Γ, VASP relaxed 22 defect structures with PBEsol, and then, with r²SCAN, the best at each charge that the defect held. A relaxation stops, often at its first step in the second functional, once it is predicted to gain under 4 meV more in the first or 8 meV in the second, and that gain is counted. One that runs out of steps may have up to 50 meV left. The size correction (after Kumagai and Oba) uses a static permittivity of 7.5.", "VASP then ran DD-RSH-CAM on six of the defect's structures and on the perfect cell, with the atoms held. Those are the states that were stable in r²SCAN or might become so, and the hybrid hasn't tested any other charge. The valence-band top is the perfect cell's highest level, moved by r²SCAN's step from its k-point to the true top, and the gap of 4.0 eV is DD-RSH-CAM's by our DFT code. DD-RSH-CAM's share of exact exchange falls from 100% at short range to 18% at long range, which is the inverse of the crystal's electronic permittivity, and is half way between at 0.4 Å.", "As the Fermi level rises through the gap, the defect's charge goes from +2 to +1, then 0. (+2/+1) lies 2.17 eV above the valence-band top and 1.79 eV below the conduction-band bottom. (+1/0) lies 2.35 eV above the valence-band top and 1.61 eV below the conduction-band bottom. No negative state was found to be stable in the gap (though the crossing (0/−2) lies only 0.02 eV inside the conduction band).", "Counting from the valence-band top, the study from r²SCAN's energies, in HSE06's gap of 3.5 eV, has (+2/+1) at 1.70 eV; (+1/0) at 1.87 eV. That puts (+2/+1) 1.79 eV and (+1/0) 1.62 eV below HSE06's conduction-band bottom.", "At a charge of +2, its 4 nearest Be (at first 2.24 Å away) move about 0.5 Å outwards. At a charge of +1, with one unpaired electron and 69% of the atoms' spin on four Be, its 4 nearest Be (at first 2.24 Å away) move about 0.25 Å outwards. At a charge of 0, its 4 nearest Be (at first 2.24 Å away) move about 0.15 Å inwards.", "The charge +1 is stable by only 0.09 eV, which is within this method's error, so it may not be stable at all."]}, "run_times": {"this_property": ["Our DFT code, r²SCAN DFPT permittivity and Born charges with their ground state (2 atoms, 7×7×7 k-mesh, 7×7×7 k-mesh for the density and further k-points of its own for the field's response): 6 s on 4 vCPUs (Intel Xeon 6975P-C).", "Our DFT code, RPA@r²SCAN dielectric matrix at one q-point with its ground state (2 atoms, 16 k-points, 309 empty bands, 150 eV screening cutoff): 3 s on 4 vCPUs (Intel Xeon).", "Our DFT code, DD-RSH-CAM single point (2 atoms, 5×5×5 k-mesh): 3 s on 16 vCPUs (AMD EPYC).", "Our DFT code, DD-RSH-CAM's screened stand-in single point with band energies (2 atoms, 5×5×5 k-mesh, bands at 2 k-points): 6 s on 16 vCPUs (AMD EPYC).", "Our DFT code, r²SCAN single point (2 atoms, 7×7×7 k-mesh): 6 s on 4 vCPUs (Intel Xeon).", "Our DFT code, HSE06 single point with band energies (2 atoms, 5×5×5 k-mesh, bands at 2 k-points): 7 s on 16 vCPUs (Intel Xeon).", "Our DFT code, r²SCAN single point with band energies (2 atoms, 8×8×8 k-mesh, bands at 4 k-points): 5 s on 4 vCPUs (Intel Xeon).", "Our DFT code, r²SCAN DFPT Γ-point phonons, permittivity and Born charges with their ground state (2 atoms, 7×7×7 k-mesh, 7×7×7 k-mesh for the density and further k-points of its own for the field's response): 4 s on 4 vCPUs (AMD EPYC).", "pydefect, finite-size charge corrections, 29 runs: 1 to 3 s each on 4 vCPUs (AMD EPYC), summing to 63 s.", "Its runs, timed or not, include those on the perfect crystal, and the semilocal search for the defect's structures."]}}